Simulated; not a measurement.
{"series": "Ions by the loss of CNMe from M(CO)2(CNMe), in the gas", "what_changes": "the central atom, M", "about": "These values are gathered from the members' own records, and the series may have further members that aren't given here. A pair of members is compared in the methods that have both. The methods disagree on it if two put it in opposite orders, each by more than any stated margin, and it's otherwise too close to tell if one is within that margin. Signs are counted likewise. A percentage is null where the mean size is within the margin. Agreement between methods doesn't show that they're right.", "quantities": [{"quantity": "the threshold at 0 K of dissociative attachment, with the electron on what is lost, in eV", "methods_and_checks": ["A threshold is the least energy that an electron has to bring for the parts at rest, with no barrier or resonance calculated, and a negative one means that the step gives out energy. Single points in PySCF, in a triple-zeta basis with diffuse functions (quadruple zeta for CCSD(T)), on ωB97X-D3(BJ) structures, with a shared spin–orbit shift and, unless the value is vertical, zero-point energy. A member may never have been made. Each ion has the lowest form that any start reached. Other isomers weren't searched for, and may lie lower. Thresholds of attachment aren't checked against measurements."], "members": [{"member": "e⁻ + Mo(CO)2(CNMe) → Mo(CO)2 + CNMe⁻ (as loosely held pieces)", "note": "CNMe⁻ has 1 stretched or broken N–C bond (3.40 Å). Without the long bond, its pieces are CN (Hirshfeld charge -0.92) and CH3 (Hirshfeld charge -0.08). So this value isn't comparable with an intact ion's. The singlet of Mo(CO)2 lies too close to its triplet to be sure of its spin.", "ωB97M-V": 2.53, "PBE0-D3(BJ)": 2.94, "r²SCAN-D4": 2.79, "B2GP-PLYP-D3(BJ)": 2.93, "CCSD(T)": 2.71}, {"member": "e⁻ + Ru(CO)2(CNMe) → Ru(CO)2 + CNMe⁻ (as loosely held pieces)", "note": "CNMe⁻ has 1 stretched or broken N–C bond (3.40 Å). Without the long bond, its pieces are CN (Hirshfeld charge -0.92) and CH3 (Hirshfeld charge -0.08). So this value isn't comparable with an intact ion's.", "ωB97M-V": 2.0, "PBE0-D3(BJ)": 2.28, "r²SCAN-D4": 2.11, "B2GP-PLYP-D3(BJ)": 2.19, "CCSD(T)": 2.05}, {"member": "e⁻ + Ni(CO)2(CNMe) → Ni(CO)2 + CNMe⁻ (as loosely held pieces)", "note": "CNMe⁻ has 1 stretched or broken N–C bond (3.40 Å). Without the long bond, its pieces are CN (Hirshfeld charge -0.92) and CH3 (Hirshfeld charge -0.08). So this value isn't comparable with an intact ion's.", "ωB97M-V": 1.66, "PBE0-D3(BJ)": 1.92, "r²SCAN-D4": 1.94, "B2GP-PLYP-D3(BJ)": 2.11, "CCSD(T)": 1.83}, {"member": "e⁻ + Pt(CO)2(CNMe) → Pt(CO)2 + CNMe⁻ (as loosely held pieces)", "note": "CNMe⁻ has 1 stretched or broken N–C bond (3.40 Å). Without the long bond, its pieces are CN (Hirshfeld charge -0.92) and CH3 (Hirshfeld charge -0.08). So this value isn't comparable with an intact ion's.", "ωB97M-V": 1.37, "PBE0-D3(BJ)": 1.63, "r²SCAN-D4": 1.51, "B2GP-PLYP-D3(BJ)": 1.43, "CCSD(T)": 1.22}], "agreement": {"margin": 0.05, "all methods": {"on_each_member's_sign": {"agree": 4, "disagree": 0}, "on_each_pair's_order": {"agree": 6, "disagree": 0}}, "PBE0-D3(BJ) against ωB97M-V": {"on_each_member's_sign": {"agree": 4, "disagree": 0}, "on_each_pair's_order": {"agree": 6, "disagree": 0}, "mean_difference": 0.302, "mean_absolute_difference_as_percent_of_the_mean_size": 16.0, "mean_absolute_difference_in_changes_between_members_as_percent_of_their_mean_size": 12.3}, "r²SCAN-D4 against ωB97M-V": {"on_each_member's_sign": {"agree": 4, "disagree": 0}, "on_each_pair's_order": {"agree": 6, "disagree": 0}, "mean_difference": 0.198, "mean_absolute_difference_as_percent_of_the_mean_size": 10.4, "mean_absolute_difference_in_changes_between_members_as_percent_of_their_mean_size": 16.5}, "B2GP-PLYP-D3(BJ) against ωB97M-V": {"on_each_member's_sign": {"agree": 4, "disagree": 0}, "on_each_pair's_order": {"agree": 6, "disagree": 0}, "mean_difference": 0.275, "mean_absolute_difference_as_percent_of_the_mean_size": 14.6, "mean_absolute_difference_in_changes_between_members_as_percent_of_their_mean_size": 36.1}, "CCSD(T) against ωB97M-V": {"on_each_member's_sign": {"agree": 4, "disagree": 0}, "on_each_pair's_order": {"agree": 6, "disagree": 0}, "mean_difference": 0.0625, "mean_absolute_difference_as_percent_of_the_mean_size": 7.3, "mean_absolute_difference_in_changes_between_members_as_percent_of_their_mean_size": 29.1}}}, {"quantity": "the threshold at 0 K of dissociative ionisation, in eV", "methods_and_checks": ["A threshold is the least energy that an electron has to bring for the parts at rest, with no barrier or resonance calculated, and a negative one means that the step gives out energy. Single points in PySCF, in a triple-zeta basis with diffuse functions (quadruple zeta for CCSD(T)), on ωB97X-D3(BJ) structures, with a shared spin–orbit shift and, unless the value is vertical, zero-point energy. A member may never have been made. Each ion has the lowest form that any start reached. Other isomers weren't searched for, and may lie lower. The check that follows covers only the members that are marked as within it. On 16 measured thresholds of dissociative ionisation (of halomethanes, three hydrides and three carbonyls), ωB97M-V is off by a mean of 0.25 eV (2.1%), which passes the limit of 3% that was set beforehand, as do its trends."], "members": [{"member": "e⁻ + Mo(CO)2(CNMe) → Mo(CO)2⁺ + CNMe + 2 e⁻", "note": "ωB97M-V is 0.44 eV from CCSD(T) for this value, so the main value is unsure. CCSD(T) is unsure, since its triples move it by 1.12 eV for this value.", "ωB97M-V": 8.92, "PBE0-D3(BJ)": 9.7, "r²SCAN-D4": 10.01, "B2GP-PLYP-D3(BJ)": 9.88, "CCSD(T)": 9.36}, {"member": "e⁻ + Ru(CO)2(CNMe) → Ru(CO)2⁺ + CNMe + 2 e⁻", "note": "ωB97M-V is 0.55 eV from CCSD(T) for this value, so the main value is unsure.", "ωB97M-V": 8.97, "PBE0-D3(BJ)": 9.41, "r²SCAN-D4": 9.61, "B2GP-PLYP-D3(BJ)": 9.84, "CCSD(T)": 9.52}, {"member": "e⁻ + Ni(CO)2(CNMe) → Ni(CO)2⁺ + CNMe + 2 e⁻", "note": "ωB97M-V is 0.89 eV from CCSD(T) for this value, so the main value is unsure. CCSD(T) is unsure, since its triples move it by 1.44 eV for this value. Its own record has more doubts.", "ωB97M-V": 8.65, "PBE0-D3(BJ)": 9.11, "r²SCAN-D4": 10.16, "B2GP-PLYP-D3(BJ)": 10.93, "CCSD(T)": 9.54}, {"member": "e⁻ + Pt(CO)2(CNMe) → Pt(CO)2⁺ + CNMe + 2 e⁻", "ωB97M-V": 9.84, "PBE0-D3(BJ)": 10.33, "r²SCAN-D4": 10.71, "B2GP-PLYP-D3(BJ)": 10.43, "CCSD(T)": 10.15}], "agreement": {"margin": 0.05, "all methods": {"on_each_member's_sign": {"agree": 4, "disagree": 0}, "on_each_pair's_order": {"agree": 2, "disagree": 4}}, "PBE0-D3(BJ) against ωB97M-V": {"on_each_member's_sign": {"agree": 4, "disagree": 0}, "on_each_pair's_order": {"agree": 5, "disagree": 0, "too_close_to_tell": 1}, "mean_difference": 0.542, "mean_absolute_difference_as_percent_of_the_mean_size": 6.0, "mean_absolute_difference_in_changes_between_members_as_percent_of_their_mean_size": 29.0}, "r²SCAN-D4 against ωB97M-V": {"on_each_member's_sign": {"agree": 4, "disagree": 0}, "on_each_pair's_order": {"agree": 3, "disagree": 2, "too_close_to_tell": 1}, "mean_difference": 1.03, "mean_absolute_difference_as_percent_of_the_mean_size": 11.3, "mean_absolute_difference_in_changes_between_members_as_percent_of_their_mean_size": 78.2}, "B2GP-PLYP-D3(BJ) against ωB97M-V": {"on_each_member's_sign": {"agree": 4, "disagree": 0}, "on_each_pair's_order": {"agree": 2, "disagree": 3, "too_close_to_tell": 1}, "mean_difference": 1.17, "mean_absolute_difference_as_percent_of_the_mean_size": 12.9, "mean_absolute_difference_in_changes_between_members_as_percent_of_their_mean_size": 142.5}, "CCSD(T) against ωB97M-V": {"on_each_member's_sign": {"agree": 4, "disagree": 0}, "on_each_pair's_order": {"agree": 3, "disagree": 1, "too_close_to_tell": 2}, "mean_difference": 0.547, "mean_absolute_difference_as_percent_of_the_mean_size": 6.0, "mean_absolute_difference_in_changes_between_members_as_percent_of_their_mean_size": 51.1}}}, {"quantity": "the threshold at 0 K of dissociative attachment, with the electron on what remains, in eV", "methods_and_checks": ["A threshold is the least energy that an electron has to bring for the parts at rest, with no barrier or resonance calculated, and a negative one means that the step gives out energy. Single points in PySCF, in a triple-zeta basis with diffuse functions (quadruple zeta for CCSD(T)), on ωB97X-D3(BJ) structures, with a shared spin–orbit shift and, unless the value is vertical, zero-point energy. A member may never have been made. Each ion has the lowest form that any start reached. Other isomers weren't searched for, and may lie lower. Thresholds of attachment aren't checked against measurements."], "members": [{"member": "e⁻ + Mo(CO)2(CNMe) → Mo(CO)2⁻ + CNMe", "ωB97M-V": 1.21, "PBE0-D3(BJ)": 1.36, "r²SCAN-D4": 1.3, "B2GP-PLYP-D3(BJ)": 1.41, "CCSD(T)": 1.09}, {"member": "e⁻ + Ru(CO)2(CNMe) → Ru(CO)2⁻ + CNMe", "ωB97M-V": 0.58, "PBE0-D3(BJ)": 0.59, "r²SCAN-D4": 0.51, "B2GP-PLYP-D3(BJ)": 0.64, "CCSD(T)": 0.56}, {"member": "e⁻ + Ni(CO)2(CNMe) → Ni(CO)2⁻ + CNMe", "note": "The double hybrid lies 2.17 eV outside the other functionals' range for this value. Either side may be wrong, as where one determinant describes a species badly. In the reference determinant of CCSD(T), Ni(CO)2⁻ is a mixture of spins (⟨S²⟩ is 1.10, against 0.75 for a pure doublet), which makes CCSD(T) and B2GP-PLYP-D3(BJ) less sure.", "ωB97M-V": 0.97, "PBE0-D3(BJ)": 0.93, "r²SCAN-D4": 1.07, "B2GP-PLYP-D3(BJ)": 3.23, "CCSD(T)": 1.29}, {"member": "e⁻ + Pt(CO)2(CNMe) → Pt(CO)2⁻ + CNMe", "ωB97M-V": 0.31, "PBE0-D3(BJ)": 0.26, "r²SCAN-D4": 0.22, "B2GP-PLYP-D3(BJ)": 0.38, "CCSD(T)": 0.21}], "agreement": {"margin": 0.05, "all methods": {"on_each_member's_sign": {"agree": 4, "disagree": 0}, "on_each_pair's_order": {"agree": 5, "disagree": 1}}, "PBE0-D3(BJ) against ωB97M-V": {"on_each_member's_sign": {"agree": 4, "disagree": 0}, "on_each_pair's_order": {"agree": 6, "disagree": 0}, "mean_difference": 0.0175, "mean_absolute_difference_as_percent_of_the_mean_size": 8.1, "mean_absolute_difference_in_changes_between_members_as_percent_of_their_mean_size": 21.0}, "r²SCAN-D4 against ωB97M-V": {"on_each_member's_sign": {"agree": 4, "disagree": 0}, "on_each_pair's_order": {"agree": 6, "disagree": 0}, "mean_difference": 0.0075, "mean_absolute_difference_as_percent_of_the_mean_size": 11.4, "mean_absolute_difference_in_changes_between_members_as_percent_of_their_mean_size": 23.6}, "B2GP-PLYP-D3(BJ) against ωB97M-V": {"on_each_member's_sign": {"agree": 4, "disagree": 0}, "on_each_pair's_order": {"agree": 5, "disagree": 1}, "mean_difference": 0.647, "mean_absolute_difference_as_percent_of_the_mean_size": 84.4, "mean_absolute_difference_in_changes_between_members_as_percent_of_their_mean_size": 217.8}, "CCSD(T) against ωB97M-V": {"on_each_member's_sign": {"agree": 4, "disagree": 0}, "on_each_pair's_order": {"agree": 5, "disagree": 1}, "mean_difference": 0.02, "mean_absolute_difference_as_percent_of_the_mean_size": 18.2, "mean_absolute_difference_in_changes_between_members_as_percent_of_their_mean_size": 45.3}}}]}